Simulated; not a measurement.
{"formula": "CsSrCdBr5", "space_group": "C2/c", "property": "Bader charges", "method": {"name": "r²SCAN+rVV10, with Bader's analysis of the density", "program": "our DFT code", "known_error": "In our tests on over 100 crystals, our DFT code's and VASP's mean charges of an element differed by 0.01 e in the median, and by about 0.3 e at most, in perchlorates, where our DFT code's match a calculation with all the electrons."}, "notes": ["Sites are numbered by element in the order of the structure's list, and are given only where an element's atoms differ by 0.05 e or more.", "A Bader charge is not an oxidation state: in a salt it's usually smaller, and in an alloy it also counts how the atoms share the space.", "Our own script averages the atoms' charges, and gives any maximum of the density on a bond between two like atoms of a non-metal or metalloid to those atoms.", "The remaining notes are on the crystal's structure and ground state.", "The gap of a halide in r²SCAN+rVV10 is typically 25 to 35% too narrow, by our tests."], "values": {"mean_charges_e": {"Cs": 0.86, "Sr": 1.59, "Cd": 1.04, "Br": -0.7}, "charges_of_unlike_sites_e": {"Br1": -0.79, "Br2": -0.67, "Br3": -0.68}, "mean_basin_volumes_Å3": {"Cs": 40.1, "Sr": 19.6, "Cd": 21.5, "Br": 44.8}}, "structure": {"cell": {"a": 9.733, "b": 13.297, "c": 10.553, "beta": 112.19}, "sites": [["Cs", "4e", 0, 0.3538, 0.25], ["Sr", "4a", 0, 0, 0], ["Cd", "4e", 0, 0.6842, 0.25], ["Br", "4e", 0, 0.0924, 0.25], ["Br", "8f", 0.1193, 0.2101, 0.6109], ["Br", "8f", 0.1809, 0.4269, 0.9503]], "relaxed_in": "r²SCAN+rVV10", "starting_structure": "a calculated one from the Alexandria database"}, "ground_state": {"method": "r²SCAN+rVV10", "program": "our DFT code", "energy_above_hull_meV_per_atom": 79, "magnetic_order": "none"}, "notes_on_the_results": {"notes": ["The basins leave out 3% of the cell, where the density is under 0.001 electrons per bohr³."]}, "run_times": {"this_property": ["Our DFT code, r²SCAN+rVV10 single point with Bader charges (16 atoms, 63 k-points): 14 s on 16 vCPUs (Intel Xeon)."]}}